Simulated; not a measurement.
{"formula": "YNiPdSn", "space_group": "F-43m", "property": "orbital make-up of the electronic states", "method": {"name": "r²SCAN, with Löwdin's projections of the states", "program": "our DFT code", "known_error": "In our tests on 61 crystals, our DFT code and VASP agreed within 0.05 eV on a centre and 1 point on a share nine times in ten, but another choice of orbitals often changes a share by 10 to 60% of itself, and typically moves a centre by 0.1 eV, or by 0.3 for an early metal's d and 0.7 for a metal's p."}, "notes": ["Our DFT code projects the states on free atoms' orbitals, made orthogonal by Löwdin's method, and our own script averages over energy, so counts and shares are approximate.", "A shell's centre is the mean energy of the middle 80% of its filled states, over all its element's atoms, and its marks are the means around their 10% and 90% points. Its count includes its share of the bonds, so a formally empty shell has one too.", "Energies are from the Fermi level, and states are counted down to −12 eV, or −17 for Y 4d, Sn 5s and Sn 5p. A shell may have gaps between its marks, so its centre is a mean and needn't be a level. Weight in a distant band can pull a mark far out, and the centre too.", "Densities of states are of both spins, and are converged to about 5%, except beside narrow peaks and in dips. Those at the Fermi level are averaged over about 0.1 eV, so beside a steep edge they take in its tail.", "The rest of the states lies in shells that aren't named, such as most elements' outer s, or in no orbital, as between the atoms. Most metals' empty p shells aren't projected on, so their neighbours' counts and shares take in part of that weight.", "The d shell of Y is wide enough to take in part of the neighbours' states, so its weight in the filled states and at the Fermi level can be too high.", "These states are calculated without spin–orbit coupling, which would split Sn 5p."], "structure": {"cell": {"a": 6.613}, "sites": [["Y", "4a", 0, 0, 0], ["Ni", "4c", 0.25, 0.25, 0.25], ["Pd", "4d", 0.75, 0.75, 0.75], ["Sn", "4b", 0.5, 0.5, 0.5]], "relaxed_in": "r²SCAN", "starting_structure": "a calculated one from the Open Quantum Materials Database"}, "values": {"filled_shells": {"Y 4d": {"electrons_per_atom": 2.2, "centre_eV": -2.79, "lower_mark_eV": -6.5, "upper_mark_eV": -0.5}, "Ni 3d": {"electrons_per_atom": 9.0, "centre_eV": -1.5, "lower_mark_eV": -2.5, "upper_mark_eV": -0.7}, "Pd 4d": {"electrons_per_atom": 9.3, "centre_eV": -3.45, "lower_mark_eV": -4.5, "upper_mark_eV": -1.9}, "Sn 5s": {"electrons_per_atom": 1.3, "centre_eV": -8.12, "lower_mark_eV": -9.1, "upper_mark_eV": -3.6}, "Sn 5p": {"electrons_per_atom": 3.0, "centre_eV": -3.22, "lower_mark_eV": -5.2, "upper_mark_eV": -0.6}}, "states_at_the_fermi_level_per_eV_per_atom": 0.56, "mean_states_per_eV_per_atom_in_ranges_from_the_fermi_level": {"−1.5 to 0 eV": 1.14, "−0.3 to 0 eV": 0.57, "0 to 0.3 eV": 0.56, "0 to 1.5 eV": 0.33}, "shares_at_the_fermi_level_percent": {"Ni 3d": 34, "Y 4d": 22, "Sn 5p": 22, "Pd 4d": 13, "Sn 5s": 1, "the rest": 7}, "states_at_the_fermi_level_per_eV_per_atom_of_its_element": {"Y 4d": 0.5, "Ni 3d": 0.76, "Pd 4d": 0.3, "Sn 5s": 0.03, "Sn 5p": 0.49}}, "ground_state": {"method": "r²SCAN", "program": "our DFT code", "energy_above_hull_meV_per_atom": 110, "magnetic_order": "none"}, "notes_on_the_results": {"notes": ["Within 1.5 eV of the Fermi level the density of states, per eV and atom and averaged over about 0.1 eV, is highest (4.50) at the lower end of that range. Within 1.5 eV of the Fermi level it is lowest (0.21) at +1.05 eV."]}, "run_times": {"this_property": ["Our DFT code, r²SCAN single point with density of states (4 atoms, 9×9×9 k-mesh, 17×17×17 k-mesh for the density of states): 26 s on 4 vCPUs (Intel Xeon)."]}}